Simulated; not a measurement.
{"formula": "SnS2", "space_group": "Fd-3m", "property": "point defect", "of": {"defect": "S vacancy"}, "method": {"name": "r²SCAN supercell at one k-point, searched from several starting structures in PBEsol, corrected for its size, and set against HSE06's band edges", "program": "VASP 6.6.1, with our DFT code for the band edges and the permittivity, and pydefect 0.10.1 for the correction", "known_error": "Seven anion vacancies' levels were 0.6 eV from measured ones on average; formation energies were 0.5 eV off for Schottky and Frenkel pairs, nearly all in halides, and a like calculation of neutral oxygen vacancies was 0.8 eV off."}, "notes": ["Charges from +2 to 0 were calculated, in a supercell of 48 atoms whose images lie 10.4 Å apart. There, at one mean-value k-point, away from Γ, VASP relaxed seven defect structures with PBEsol, and then, with r²SCAN, the best at each charge that the defect held. A relaxation stops, often at its first step in the second functional, once it is predicted to gain under 4 meV more in the first or 8 meV in the second, and that gain is counted. One that runs out of steps may have up to 50 meV left. The size correction (after Kumagai and Oba) uses a static permittivity of 12.6.", "The remaining notes are on the crystal's structure and ground state.", "The gap in r²SCAN is typically 20 to 30% too narrow, by our tests."], "caution": "Some of these results are doubtful; see the notes after them.", "values": {"host_band_gap_eV": 2.08, "stable_charges": null, "transition_levels": [{"charges": "+2/+1", "above_valence_band_eV": null, "below_conduction_band_eV": null}, {"charges": "+1/0", "above_valence_band_eV": null, "below_conduction_band_eV": null}], "formation_energy_with_fermi_level_at_valence_band_top_eV": {"+2": -1.58, "+1": null, "0": 1.56}, "formation_energy_with_fermi_level_in_mid_gap_eV": null, "growth_for_these_energies": {"favours_the_defect": "most", "chemical_potentials_from_elements_at_0_K_eV": {"S": -0.47}, "in_equilibrium_with": ["solid Sn₂S₃ from the Materials Project"]}, "opposite_growth": {"chemical_potentials_from_elements_at_0_K_eV": {"S": 0.0}, "in_equilibrium_with": ["elemental S"], "adds_to_formation_energy_eV": 0.47}, "unpaired_electrons": {"+2": 0, "+1": 1, "0": 0}}, "structure": {"origin_choice": 2, "cell": {"a": 10.44}, "sites": [["Sn", "16c", 0, 0, 0], ["S", "32e", 0.2469, 0.2469, 0.2469]], "relaxed_in": "r²SCAN", "starting_structure": "a calculated one from the Materials Project"}, "ground_state": {"method": "r²SCAN", "program": "our DFT code", "energy_above_hull_meV_per_atom": 0, "magnetic_order": "none"}, "notes_on_the_results": {"notes": ["Aligned by the mean electrostatic potential, HSE06's valence-band top lies 0.36 eV below r²SCAN's, and its conduction-band bottom 0.18 eV above r²SCAN's, whose gap is 1.54 eV with the supercell's settings. These values leave out spin–orbit coupling, which hardly changes the ground state's gap. Unless it is said below, a deep level stays put while those edges move, so its depth changes by that edge's shift.", "The charges' crossing (+2/0) lies 1.57 eV above the valence-band top.", "At a charge of +2, its 3 nearest Sn (at first 2.58 Å away) move about 0.3 Å outwards. At a charge of 0, its 3 nearest Sn (at first 2.58 Å away) move by up to 0.4 Å outwards and 0.4 Å inwards. At a charge of +1 the defect has the localised electron. 34% of its orbital is on one Sn, with 51% in all on four S nearby. The Sn's 5 bonds to S, of 2.43 to 2.55 Å, lengthen by between 0.09 and 0.15 Å. The Sn moves 0.28 Å relative to those neighbours.", "The following capture's numbers are only for information, and aren't settled, since the energy of one of its two charges isn't. At a charge of +1 the defect can capture a hole from the valence-band top, which frees 1.47 eV. The atoms then move, by 4.6 amu^½ Å in mass-weighted distance, and give 0.73 eV to phonons, so the emission peaks at 0.74 eV. Of that relaxation, 0.16 eV is the correction for the cell's size, mostly for the ions' polarisation beyond it. The motion and its forces are only those within the cell. By the forces that set off that motion, the phonons' mean energy is 25 meV, and so the Huang–Rhys factor is 30. That makes the band 0.32 eV wide at half its height in the cold, and 0.48 eV at 300 K. The two states' parabolas cross 0.19 eV up, which is the classical barrier to capture without light. Any error in HSE06's gap passes into these energies.", "No run was made at a negative charge, since the search stops where PBEsol shows no level of the defect's own for more electrons, so such a state isn't ruled out.", "At a charge of +1 the electron is loosely trapped. In our tests such ones came out up to 1.1 eV deeper than in HSE06, so that charge's energy and levels aren't settled. That charge may be the lowest in mid-gap, so the energy there isn't settled. With the Fermi level at the valence-band top, Sn on S's site and a distant vacancy of Sn together cost 1.4 eV less, so there this vacancy may turn into such a pair.", "These numbers aren't settled, and are only for information. The charges that came out stable are +2, +1 and 0. With the Fermi level at the valence-band top, the formation energy came out at −0.11 eV at a charge of +1. A localised carrier's energy is from an orbital of the distorted cell without it, and moves with its band edge from r²SCAN to HSE06. Counted from the valence-band top, the runs put the level (+2/+1) at 1.47 eV and the level (+1/0) at 1.67 eV. In mid-gap the formation energy came out at 0.49 eV.", "With the Fermi level less than 0.79 eV above the valence-band top its energy is below zero, so it would form until it had pushed the Fermi level back.", "Another form of this crystal is 4 meV per atom lower, so this one may be unstable to a distortion that this supercell can't hold."]}, "run_times": {"this_property": ["Our DFT code, HSE06 single point (12 atoms, 3×3×3 k-mesh): 15 s on 16 vCPUs (AMD EPYC).", "Our DFT code, HSE06 single point with band energies (12 atoms, 3×3×3 k-mesh, bands at 1 k-point): 16 s on 16 vCPUs (AMD EPYC).", "Our DFT code, r²SCAN single point with band energies (12 atoms, 4×4×4 k-mesh, bands at 4 k-points): 7 s on 4 vCPUs (Intel Xeon 6975P-C).", "Our DFT code, r²SCAN DFPT Γ-point phonons, permittivity and Born charges with their ground state (12 atoms, 4×4×4 k-mesh, further k-points of its own for the field's response): 62 s on 4 vCPUs (Intel Xeon 6975P-C).", "pydefect, finite-size charge corrections, 9 runs: 2 to 4 s each on 4 vCPUs, summing to 23 s.", "Its runs, timed or not, include those on the perfect crystal, and any on an element, but not those behind its hull of competing phases."]}}